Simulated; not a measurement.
{"formula": "CdSnP2", "space_group": "I-42d", "property": "Seebeck coefficient against doping and temperature", "of": {"carriers": "electrons"}, "method": {"name": "Boltzmann equation at a constant relaxation time, on HSE06's bands with spin–orbit coupling, as our own script fitted them to its levels and r²SCAN's", "program": "The DFT code and BoltzTraP2 26.3.1", "known_error": "In our tests on 16 doped crystals with gaps under 1 eV in r²SCAN, it missed 66 measured coefficients by 20 μV/K in the median, and nine in ten by under 70."}, "notes": ["BoltzTraP2 interpolated the bands from 164 k-points that symmetry leaves distinct, and misses further points near the edges by about 2 meV.", "Each mass is that of one parabolic band with as many electrons and the same conductivity or Seebeck coefficient.", "The values without an axis are for grains of all orientations side by side.", "While one sign of carrier conducts, the coefficient depends on how the relaxation time changes with energy, and not on its length. The second set of values has scattering in proportion to the density of states, which in doped crystals missed measurements by more, nearly always falling short, and sometimes had the wrong sign.", "Doping only moves the Fermi level in the static crystal's bands, which is crude at 10²¹ per cm³. Phonon drag and polarons are left out, and whether the crystal can be so doped or so heated isn't calculated."], "caution": "Some of these results are doubtful; see the notes after them.", "structure": {"cell": {"a": 5.911, "c": 11.551}, "sites": [["Cd", "4a", 0, 0, 0], ["Sn", "4b", 0, 0, 0.5], ["P", "8d", 0.2571, 0.25, 0.125]], "relaxed_in": "r²SCAN+rVV10", "starting_structure": "a calculated one from the Materials Project"}, "values": {"net_doping_per_cm3": [1e+18, 1e+19, 1e+20, 1e+21], "seebeck_coefficient_microvolt_per_K": {"300 K": [-196, -64, null, null], "600 K": [-286, -120, null, null], "900 K": [-346, -169, -93, null]}, "seebeck_coefficient_with_scattering_by_density_of_states_microvolt_per_K": {"300 K": [-146, -30, null, null], "600 K": [-225, -66, null, null], "900 K": [-277, -100, 11, null]}, "seebeck_coefficient_by_axis_microvolt_per_K": {"a": {"300 K": [-196, -64, null, null], "600 K": [-286, -120, null, null], "900 K": [-347, -170, -95, null]}, "c": {"300 K": [-196, -63, null, null], "600 K": [-285, -119, null, null], "900 K": [-345, -168, -89, null]}}, "conductivity_over_relaxation_time_1e18_per_ohm_m_s": {"300 K": [0.28, 2.3, null, null], "600 K": [0.25, 2.2, null, null], "900 K": [0.22, 2.0, 12, null]}, "conductivity_over_relaxation_time_by_axis_1e18_per_ohm_m_s": {"a": {"300 K": [0.27, 2.3, null, null], "600 K": [0.24, 2.2, null, null], "900 K": [0.22, 2.0, 12, null]}, "c": {"300 K": [0.29, 2.4, null, null], "600 K": [0.26, 2.3, null, null], "900 K": [0.23, 2.1, 13, null]}}, "undoped_seebeck_coefficient_microvolt_per_K": {"900 K": -418}, "undoped_seebeck_coefficient_with_scattering_by_density_of_states_microvolt_per_K": {"900 K": -684}, "undoped_seebeck_coefficient_by_axis_microvolt_per_K": {"a": {"900 K": -417}, "c": {"900 K": -420}}, "undoped_conductivity_over_relaxation_time_1e18_per_ohm_m_s": {"900 K": 0.002}, "undoped_conductivity_over_relaxation_time_by_axis_1e18_per_ohm_m_s": {"a": {"900 K": 0.002}, "c": {"900 K": 0.0021}}, "undoped_carriers_of_each_sign_per_cm3": {"900 K": 7300000000000000.0}, "fermi_level_above_the_conduction_band_bottom_eV": {"300 K": [0.02, 0.16, null, null], "600 K": [-0.03, 0.14, null, null], "900 K": [-0.11, 0.11, 0.48, null]}, "conductivity_mass_in_electron_masses": {"300 K": [0.1, 0.12, null, null], "600 K": [0.11, 0.13, null, null], "900 K": [0.13, 0.14, 0.23, null]}, "seebeck_mass_in_electron_masses": {"300 K": [0.093, 0.1, null, null], "600 K": [0.098, 0.1, null, null], "900 K": [0.11, 0.11, 0.24, null]}, "highest_power_factor_over_relaxation_time_1e10_W_per_m_K2_s": {"300 K": 1.2, "600 K": 3.3, "900 K": 12}, "doping_at_that_power_factor_per_cm3": {"300 K": 2e+18, "600 K": 9e+19, "900 K": 1e+20}, "seebeck_coefficient_at_that_power_factor_microvolt_per_K": {"300 K": -137, "600 K": -52, "900 K": -94}, "with_a_coefficient_of_at_least_100_microvolt_per_K": {"highest_power_factor_over_relaxation_time_1e10_W_per_m_K2_s": {"600 K": 3.2, "900 K": 6.6}, "doping_at_that_power_factor_per_cm3": {"600 K": 8e+18, "900 K": 4e+19}, "seebeck_coefficient_at_that_power_factor_microvolt_per_K": {"600 K": -136, "900 K": -100}}, "gap_of_these_bands_eV": 1.24}, "ground_state": {"method": "r²SCAN+rVV10", "program": "dft", "energy_above_hull_meV_per_atom": 0, "magnetic_order": "none"}, "notes_on_the_results": {"notes": ["The bands are r²SCAN's, corrected by a fit to HSE06's own levels at 53 k-points. Near the edges the fit misses a point that is left out of it by about 3 meV, on average.", "The bands have a gap of 1.24 eV, against a gap of 0.83 eV in r²SCAN with spin–orbit coupling.", "Within 0.3 eV of their bottom, the conduction bands have minima at Γ (one valley).", "The undoped values hang on the gap, and the coefficient above all on the assumption that electrons and holes have the same relaxation time. At 900 K they hold only for a perfect crystal, since a real one's defects can outnumber so few carriers. At 300 and 600 K the gap is too wide for the sums to give them.", "A null Seebeck coefficient at one doping is where the Fermi level would lie over 0.5 eV beyond the gap, which wasn't calculated.", "The highest power factor is sought among the dopings of 10¹⁷ to 10²¹ per cm³ that give the coefficient the carriers' own sign, and leave the Fermi level within 0.5 eV of the gap. At 600 and 900 K it is still rising at one of those limits. At 600 and 900 K its coefficient is under 100 μV/K in size, so the carriers' own conduction of heat would leave a poor thermoelectric.", "The remaining notes are on the crystal's structure and ground state.", "At its size, the gap in r²SCAN+rVV10 is typically 20 to 40% too narrow, by our tests, and can be under half the real one."]}, "run_times": {"this_property": ["r²SCAN single point, 2 runs (8 atoms): 5 s (75 k-points) and 7 s (200 k-points) on 4 vCPUs (AMD EPYC).", "r²SCAN single point with band energies, 2 runs (8 atoms, 147 k-points): 8 s (bands at 3 k-points) and 15 s (bands at 70 k-points) on 4 vCPUs (AMD EPYC).", "r²SCAN+SOC single point with band energies, 5 runs (8 atoms, 5×5×5 k-mesh): from 13 s (bands at 19 k-points) to 34 s (bands at 76 k-points) on 16 vCPUs (AMD EPYC), summing to 1.8 min.", "Gaussian-process model of a hybrid's correction to the bands, 3 runs: 1 s each on 4 vCPUs (Intel Xeon), summing to 3 s.", "HSE06+SOC single point with band energies, 2 runs (8 atoms, 16 k-points, light settings): 3.4 min (bands at 20 k-points) and 9.0 min (bands at 28 k-points) on 16 vCPUs (AMD EPYC).", "BoltzTraP2, band interpolation and Boltzmann transport (8 atoms, 16 bands, 164 irreducible k-points): 10 s on 4 vCPUs (Intel Xeon).", "BoltzTraP2, band interpolation and search for valleys (8 atoms, 16 bands, 164 irreducible k-points): 8 s on 4 vCPUs (Intel Xeon).", "Together these used 3.9 vCPU-hours."]}}